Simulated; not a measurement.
{"formula": "IrBr3", "space_group": "C2/m", "property": "Mössbauer parameters", "of": {"nucleus": "193Ir"}, "method": {"name": "r²SCAN+rVV10", "program": "dft", "known_error": "These runs use's own PAW data, which differ from the ground state's."}, "notes": ["Spin–orbit coupling is left out, which can move the gradients at and beside Ir. In our tests it moved some heavy elements' by next to nothing, and Bi's in Bi₂Se₃ by over half.", "The remaining notes are on the crystal's structure and ground state.", "In our tests on compounds of Rh, Ir, Pd, Pt or Au with oxygen or a halogen, the gap in r²SCAN+rVV10 was typically 30 to 50% narrower than HSE06's, which may itself be too wide."], "structure": {"cell": {"a": 6.35, "b": 11.003, "c": 6.318, "beta": 108.43}, "sites": [["Ir", "4g", 0, 0.1666, 0], ["Br", "4i", 0.2229, 0, 0.2334], ["Br", "8j", 0.2473, 0.3252, 0.2315]], "relaxed_in": "r²SCAN+rVV10", "starting_structure": "a calculated one from the Materials Project"}, "values": {"sites": {"Ir": {"isomer_shift_mm_per_s": -1.67, "quadrupole_splitting_mm_per_s": 0.52, "Vzz_1e21_V_per_m2": 3.4, "asymmetry": 0.03, "Vzz_axis": "at 55° to its shortest bond (to Br)"}}}, "ground_state": {"method": "r²SCAN+rVV10", "program": "dft", "energy_above_hull_meV_per_atom": 0, "magnetic_order": "none"}, "notes_on_the_results": {"notes": ["The parameters are for atoms at rest. Velocities are for the γ ray of 73 keV. The splitting has the sign of eQVzz, for the ground level's tabulated quadrupole moment Q of +751 mb (Stone, IAEA, INDC(NDS)-0833, 2021).", "By Löwdin's projections in the DFT code, Ir's d orbitals hold 7.81 electrons, and dxy + dx²−y² − (dxz + dyz)/2 − dz² is 0.00, with z along the axis of Vzz. These counts move charge from anions to cations, so they compare only between sites with like neighbours, and to about 0.03 electron. A positive imbalance makes Vzz more positive, but uneven p orbitals, which aren't counted, often outweigh it.", "The isomer shift is against Ir metal, from the density at the nucleus by a straight line that is fitted to the measured shifts of 7 sites. So few sites make the known error itself unsure, and five of them are complex ions, which we calculated in salts of our own choice."]}, "run_times": {"this_property": ["r²SCAN+rVV10 single point with electric field gradients (8 atoms, 192 k-points): 25 s on 4 vCPUs (Intel Xeon).", "r²SCAN+rVV10 single point (8 atoms, 192 k-points): 20 s on 4 vCPUs (AMD EPYC).", "Together these used 3.0 vCPU-minutes."]}}